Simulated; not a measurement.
{"material": "amorphous Al₅₇Si₃₆Mg₇ oxide", "nominal_atomic_percent": {"Al": 21.55, "Mg": 2.65, "O": 62.19, "Si": 13.61}, "how_its_cells_were_made": "The learned potential PET-MAD-S 1.6 cooled 6 melts of about 102 atoms (starting temperature 3700 to 4300 K) at 81 to 94 K/ps, with its pressure corrected to DFT's, to 45% of their starting temperature, and then to 300 K in a few ps. VASP, in r²SCAN+rVV10 without spin, then relaxed each glass's atoms and volume at 0 K. Springs kept the hot anions from pairing. So fast a quench leaves more disorder than a real glass has, and the composition may really crystallise or unmix.", "cell": "Number 3 of 6. One cell's values scatter about the glass's.", "atoms_in_the_cell": {"Al": 22, "Mg": 3, "O": 64, "Si": 14}, "structure": {"method": "A learned potential's quench, last relaxed in r²SCAN+rVV10 by our DFT code.", "cubic_cell_side_angstrom": 10.735, "positions_angstrom": {"Al": [[0.77, 5.67, 8.34], [5.09, 7.51, 4.8], [4.17, 4.64, 5.74], [4.59, 10.59, 5.93], [1.84, 0.44, 5.83], [6.11, 0.09, 9.01], [3.2, 1.89, 3.61], [6.66, 5.37, 6.92], [7.23, 10.18, 5.28], [1.37, 8.07, 10.19], [0.73, 0.54, 3.3], [1.98, 1.91, 0.82], [4.72, 4.15, 0.47], [7.73, 6.89, 4.52], [7.04, 2.05, 0.33], [4.01, 6.15, 8.43], [8.12, 8.67, 10.22], [1.27, 3.46, 4.94], [9.06, 0.72, 10.07], [8.89, 9.86, 2.1], [3.25, 5.26, 3.06], [2.67, 8.3, 7.42]], "Mg": [[10.68, 8.61, 7.0], [6.1, 8.53, 7.64], [1.29, 0.13, 8.54]], "O": [[3.0, 10.0, 6.78], [3.44, 1.02, 5.11], [9.65, 3.66, 2.4], [4.35, 7.72, 7.71], [7.41, 1.09, 9.58], [6.15, 3.44, 10.71], [5.93, 8.95, 5.68], [10.06, 0.4, 2.43], [0.53, 6.47, 9.95], [1.56, 7.98, 6.01], [10.06, 0.57, 8.68], [3.83, 5.96, 4.58], [5.93, 0.55, 4.67], [1.05, 1.73, 4.63], [7.03, 3.58, 2.7], [9.55, 4.61, 10.64], [2.88, 6.13, 1.62], [0.67, 2.92, 0.64], [8.46, 5.55, 3.78], [10.12, 6.38, 7.54], [1.16, 3.98, 8.42], [1.71, 1.61, 7.27], [2.18, 1.14, 2.36], [9.59, 2.23, 6.88], [3.09, 7.88, 10.3], [6.38, 7.6, 3.45], [7.23, 6.7, 7.93], [4.82, 1.98, 2.87], [1.49, 10.0, 4.31], [4.92, 5.03, 7.32], [5.25, 3.67, 4.79], [5.14, 7.47, 1.19], [8.72, 7.07, 10.51], [3.61, 2.8, 8.49], [6.63, 9.2, 9.39], [6.3, 6.28, 5.47], [0.82, 8.58, 1.01], [7.44, 8.79, 1.29], [8.08, 4.41, 6.78], [6.91, 1.04, 1.74], [9.04, 8.56, 8.31], [2.48, 3.71, 3.61], [4.9, 0.85, 10.0], [7.69, 10.19, 3.53], [5.57, 0.01, 7.38], [5.3, 9.82, 2.48], [1.34, 8.88, 8.6], [8.53, 2.99, 4.64], [3.47, 2.86, 0.35], [8.34, 10.67, 6.48], [10.62, 4.23, 5.59], [4.7, 4.48, 2.26], [3.66, 8.52, 4.48], [9.15, 9.98, 0.2], [2.27, 1.0, 10.04], [2.62, 3.8, 6.2], [8.9, 2.18, 0.34], [1.36, 7.5, 3.42], [0.2, 10.52, 6.52], [4.31, 5.63, 10.2], [9.66, 8.45, 2.89], [8.63, 7.66, 5.87], [10.52, 6.28, 1.68], [2.33, 6.37, 7.97]], "Si": [[9.91, 3.35, 0.85], [6.26, 0.31, 3.02], [9.93, 6.15, 0.18], [9.2, 3.53, 6.02], [8.71, 7.21, 7.48], [2.05, 8.46, 4.53], [5.54, 3.4, 3.24], [0.22, 7.74, 2.27], [8.44, 4.01, 3.39], [9.65, 0.65, 7.08], [6.08, 8.45, 2.06], [3.69, 1.81, 9.78], [3.81, 6.87, 0.55], [2.22, 3.07, 7.66]]}}, "density": {"method": "The volume that VASP's r²SCAN+rVV10 gave after the learned potential's quench.", "known_error": "It was 4% from the measured density (root mean square) in 45 oxide glasses and dense films.", "g_per_cm3": 2.8}, "thermal_conductivity": {"method": "Calculated by the harmonic theory of Allen and Feldman, in r²SCAN+rVV10 without spin, by our plane-wave PAW DFT code. That relaxed the cell's atoms again at its volume, to 0.003 eV/Å, and found its force constants by perturbation theory, at 500 eV and Γ. They were interpolated to 4×4×4 wavevectors, with the long-ranged forces of the Born charges. A mode's diffusivity sums its couplings to the others by the heat flux, and we gave that sum's delta function a Gaussian's standard deviation of 1.5 meV, which is four spacings of the lower half of the modes. The modes have Bose–Einstein statistics, and the structure is frozen at every temperature. Anharmonicity, the long free paths of sound waves, any electrons' heat and a film's interfaces are left out.", "known_error": "It usually reads low, and it failed its check on films. For about 55 bulk oxide glasses at room temperature, it gave a median 0.8 of the measured value, and 0.65 to 1.1 for eight in ten. About a quarter of those were measured as diffusivities, which we multiplied by our own heat capacities. For 19 oxide and nitride films the median was 0.8 too, but that range was 0.5 to 1.6, and it predicted the changes between one laboratory's films no better than assuming none. In–Zn and In–Ga–Zn oxides read 0.45 to 0.75, and no oxide of Hf or Zr could be checked. Other temperatures are nearly unchecked, and the cold values can be much lower still, as Si₃N₄'s was at 100 K.", "at_300_k_w_per_m_k": 1.15, "along_x_y_and_z_at_300_k_w_per_m_k": [1.22, 1.03, 1.2], "by_temperature_w_per_m_k": {"100 K": 0.491, "150 K": 0.741, "200 K": 0.923, "250 K": 1.06, "300 K": 1.15, "400 K": 1.28, "500 K": 1.35, "600 K": 1.4}}, "dielectric_response": {"method": "Perturbation theory in r²SCAN+rVV10 by our DFT code, on a shifted 2×2×2 mesh, with the ions' part from the harmonic modes at Γ. One soft mode can dominate that part in a cell.", "known_error": "These weren't themselves checked against measurements. In 356 oxide cells both constants were a median 2% above those of a method in VASP, whose static constant erred by about 25% against measured oxides. That one was 1.6 to 1.8 times too high for five of nine films with much La or Zr, and only 0.4 to 0.6 of the four highest measured constants, those of Nb₂O₅, SrTa₂O₆, LaLuO₃ and a bismuth borate.", "electronic_dielectric_constant": 2.56, "static_dielectric_constant": 7.22, "mean_born_charges_e": {"Al": 2.74, "Mg": 2.01, "O": -1.73, "Si": 3.17}}, "run_times": ["r²SCAN+rVV10 relaxation, perturbation theory with a field and Allen–Feldman sums in our DFT code (103 atoms): 357 s on 16 vCPUs (AMD EPYC)."]}